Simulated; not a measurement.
{"material": "amorphous SiO₂/largely crystalline HfO₂ with an oxide layer of 75% Ti and 25% Nb", "family": "dipole layers between amorphous silica and largely crystalline hafnia", "design": {"dopant": "Ti", "codopant": "Nb", "share": 25}, "added_cations_1e14_per_cm2": {"Nb": 1.81, "Ti": 5.44}, "method": "Learned potentials made this structure. NEP89 quenched the two films, and PET-MAD relaxed them, and then, with every mass set to 25 u, melted the middle of the stack at 5000 K, held it at 3200 K for 4.5 ps, cooled it to 1400 K in 9 ps and then to 100 K, and relaxed it. r²SCAN at 500 eV (PAW, Γ point, dipole correction) then relaxed it for up to 12 steps, towards 0.12 eV/Å. Atoms tagged 0 stayed where the potentials put them, and those tagged 2 moved as one body. The undoped stacks' and crystalline oxides' values were calculated beforehand in the DFT code, with the same PAW files. A threshold shift is the vacuum step of a blank, which is the same stack with a layer of HfO₂, less this stack's.", "check_against_measurements": "This method missed its check: for six elements, differences between mean shifts were 0.32 V off, where 0.25 was allowed and predicting no change gives 0.44. That supports a large change's direction, and not its size. The other quantities are unchecked. No measured shift was compared for Nb. Measured with Ti alone, in other stacks: about +0.25 V for 1 nm of its oxide (Maeng et al., Applied Physics Letters 96, 082905, 2010).", "limits": "There is no silicon channel, gate metal or fixed charge, and the layer was put at the interface by hand. The potentials have no explicit long-range electrostatics. PET-MAD's energies favour large dipoles more than r²SCAN's do, so it probably exaggerates differences between layers. The slab's free faces can set its gap. The melt's height is fixed by an assumed volume for each oxide, which the added thickness mostly repeats.", "note": "This is one small glass. Its step scatters from glass to glass by 0.6 to 1.2 V, depending on the layer, so only the mean of many is a prediction. A state's shares are as the DFT code divides it among the atoms, and another division would give other shares.", "zero_of_the_shifts": "The blank only adds HfO₂ to HfO₂, which should shift nothing, yet its vacuum step lies 0.26 ± 0.05 V from that of the stack with no layer, for an unknown cause. So the zero of these shifts is unsure by about that much, and those from the blank were mostly more negative than the measured ones. This layer's mean shift is negative from the blank and positive from the stack with no layer, so the calculation doesn't show which way it moves a threshold.", "threshold_shift_of_all_cells_V": {"mean": -0.107, "standard_error": 0.066, "cells": 125, "mean_from_the_stack_with_no_layer": 0.155}, "r2SCAN": {"vacuum_step_hafnia_less_silica_eV": -1.062, "slab_gap_eV": 2.92, "highest_filled_state_shares": {"O": 0.95, "Si": 0.0, "Hf": 0.04, "Ti": 0.0, "Nb": 0.01}, "lowest_empty_state_shares": {"O": 0.19, "Si": 0.0, "Hf": 0.02, "Ti": 0.75, "Nb": 0.03}, "threshold_shift_V": -0.356, "largest_force_left_eV_per_angstrom": 0.067, "dopants": {"Nb": {"effective_coordination_number": 5.17, "oxygen_bond_angstrom": 1.975, "share_of_its_oxygens_on_Si": 0.4, "share_of_its_oxygens_on_Hf": 0.6}, "Ti": {"effective_coordination_number": 4.44, "oxygen_bond_angstrom": 1.884, "share_of_its_oxygens_on_Si": 0.45, "share_of_its_oxygens_on_Hf": 0.45}}, "Si_O_Si_bridges": 41, "oxygens_on_one_Si": 15, "O_O_bonds": 0}, "structure_from_the_learned_potentials": {"cell_angstrom": [10.5, 10.5, 29.0], "elements": "O O O O O O Si O O O O O Si Si O O Si O O Si O O Si Si O O O Si O Si Si O O O O O Si O O O Si O O Si Si Si O Si Si Si Si Si O O Si Si O O O O O Si O O Si O O O O O O O Hf O Hf Hf O Hf Hf Hf O Hf O O O O O O O Hf Hf O Hf Hf O O O O Hf O O O Hf O O O O Hf O O O O O Hf O O O Hf Hf Hf O Hf O O O Hf Hf O O O O O O O O O O Hf Hf O O O Hf O O Ti Ti O O Nb Ti O O O Ti O O Ti Nb O O O O O O O O Ti O", "tags": "1101110100001111010000111111010101100110101000101111100111111001100000012111212122221221212121112122112121121112211121111222212211221222212111221111111111111111111111111", "positions_angstrom": [[8.718, 3.72, 11.445], [4.789, 8.988, 13.085], [5.738, 10.232, 6.24], [4.228, 6.517, 13.405], [2.236, 5.27, 12.302], [4.378, 1.005, 10.668], [6.43, 6.566, 7.468], [8.806, 10.47, 16.361], [1.25, 0.537, 7.353], [0.655, 1.933, 5.233], [3.642, 8.702, 6.678], [6.142, 5.999, 8.99], [3.762, 3.578, 14.562], [5.054, 6.695, 9.961], [10.07, 1.312, 9.008], [6.476, 10.182, 11.624], [0.728, 7.141, 7.869], [2.211, 1.758, 9.439], [9.621, 7.134, 5.322], [8.644, 1.46, 8.207], [10.139, 5.967, 7.626], [3.02, 0.403, 5.56], [3.839, 5.314, 12.381], [0.869, 2.544, 13.854], [7.132, 7.76, 12.91], [8.924, 1.13, 11.603], [0.229, 9.788, 11.125], [1.098, 6.42, 12.463], [0.461, 9.756, 5.127], [6.061, 8.693, 12.125], [0.999, 1.764, 8.39], [4.476, 5.542, 10.927], [2.16, 6.698, 7.217], [0.924, 7.645, 9.414], [6.533, 2.263, 11.596], [4.944, 6.432, 6.754], [1.363, 0.512, 5.736], [7.845, 2.313, 9.349], [10.001, 10.232, 13.696], [7.773, 0.113, 7.981], [3.318, 0.542, 9.561], [8.379, 9.39, 5.811], [3.307, 4.955, 15.357], [7.14, 9.61, 6.868], [4.124, 10.233, 6.617], [3.674, 7.267, 7.389], [4.84, 1.089, 13.29], [10.28, 2.947, 6.217], [1.346, 8.736, 10.553], [10.223, 0.389, 12.202], [2.132, 8.89, 16.341], [8.025, 2.336, 10.976], [6.238, 5.326, 15.03], [0.056, 8.493, 7.274], [9.87, 8.713, 5.821], [5.532, 1.012, 11.804], [0.841, 1.55, 12.575], [1.695, 7.789, 11.827], [4.335, 3.951, 13.084], [8.415, 5.476, 13.456], [10.415, 3.85, 13.563], [9.252, 5.818, 6.27], [8.962, 2.128, 6.755], [5.677, 7.894, 10.792], [9.435, 4.692, 12.497], [9.746, 4.379, 5.626], [3.961, 7.389, 8.984], [6.796, 8.162, 7.531], [7.65, 5.815, 6.676], [4.055, 0.388, 8.111], [0.745, 3.134, 7.533], [2.569, 9.67, 10.02], [5.129, 6.648, 22.343], [8.589, 4.21, 19.949], [5.277, 0.328, 18.287], [8.593, 5.574, 18.409], [5.128, 2.764, 23.816], [6.889, 8.232, 19.728], [3.378, 4.06, 23.446], [1.597, 0.257, 18.571], [1.629, 2.764, 23.818], [6.88, 9.311, 23.444], [10.379, 0.281, 22.057], [6.878, 2.81, 21.861], [7.965, 3.009, 15.54], [5.131, 8.016, 23.814], [5.128, 10.456, 23.868], [3.435, 1.263, 18.334], [3.376, 2.809, 21.861], [10.482, 6.729, 15.848], [3.378, 9.31, 23.444], [1.71, 9.474, 20.116], [6.876, 4.06, 23.446], [10.388, 2.979, 19.646], [5.175, 1.605, 20.151], [8.843, 5.427, 16.164], [3.378, 0.282, 22.054], [5.277, 10.312, 16.365], [8.626, 6.646, 22.344], [10.382, 8.061, 21.857], [10.406, 9.51, 18.307], [8.664, 1.656, 20.17], [10.379, 9.308, 23.445], [1.655, 1.778, 20.192], [3.38, 5.533, 22.057], [8.478, 7.852, 15.438], [0.826, 4.788, 16.298], [1.628, 6.646, 22.342], [0.071, 1.995, 15.202], [6.733, 4.233, 17.892], [6.911, 6.732, 18.346], [8.629, 8.015, 23.815], [8.628, 10.457, 23.873], [6.918, 2.936, 19.74], [4.941, 2.894, 15.458], [2.162, 7.012, 16.369], [10.379, 2.808, 21.864], [8.728, 0.244, 18.547], [10.384, 8.105, 19.748], [3.453, 2.848, 19.647], [8.561, 9.402, 20.038], [5.13, 1.397, 22.343], [3.38, 8.059, 21.859], [1.628, 5.206, 23.869], [5.128, 5.206, 23.87], [5.203, 5.578, 18.689], [1.628, 1.396, 22.345], [8.63, 2.765, 23.818], [5.9, 7.868, 15.317], [5.174, 4.083, 20.043], [8.625, 5.206, 23.872], [6.877, 5.532, 22.056], [1.492, 6.964, 20.292], [6.882, 8.061, 21.858], [1.628, 8.014, 23.813], [6.881, 0.284, 22.056], [1.629, 10.456, 23.871], [3.189, 8.07, 19.763], [10.377, 4.06, 23.448], [5.027, 9.29, 19.533], [5.153, 6.918, 20.235], [8.665, 6.873, 20.161], [8.63, 1.398, 22.347], [10.376, 5.532, 22.058], [3.173, 6.242, 18.773], [10.38, 0.011, 15.455], [4.995, 10.186, 14.452], [2.389, 2.746, 14.342], [1.669, 0.079, 16.376], [2.459, 5.128, 17.358], [7.219, 9.269, 15.966], [1.596, 4.024, 18.882], [6.955, 1.501, 18.266], [3.886, 3.955, 17.851], [7.423, 6.706, 14.363], [9.527, 3.674, 17.819], [4.628, 6.323, 16.91], [9.626, 3.69, 16.053], [4.188, 6.968, 15.25], [10.325, 5.77, 11.677], [0.632, 6.616, 13.986], [7.101, 9.425, 17.957], [10.448, 1.459, 18.318], [6.848, 10.154, 14.469], [3.366, 8.809, 15.224], [2.741, 8.983, 17.885], [0.558, 8.689, 15.754], [6.446, 3.827, 15.987], [10.188, 6.79, 18.038]]}, "structure_after_r2SCAN": {"cell_angstrom": [10.5, 10.5, 29.0], "elements": "O O O O O O Si O O O O O Si Si O O Si O O Si O O Si Si O O O Si O Si Si O O O O O Si O O O Si O O Si Si Si O Si Si Si Si Si O O Si Si O O O O O Si O O Si O O O O O O O Hf O Hf Hf O Hf Hf Hf O Hf O O O O O O O Hf Hf O Hf Hf O O O O Hf O O O Hf O O O O Hf O O O O O Hf O O O Hf Hf Hf O Hf O O O Hf Hf O O O O O O O O O O Hf Hf O O O Hf O O Ti Ti O O Nb Ti O O O Ti O O Ti Nb O O O O O O O O Ti O", "tags": "1101110100001111010000111111010101100110101000101111100111111001100000012111212122221221212121112122112121121112211121111222212211221222212111221111111111111111111111111", "positions_angstrom": [[8.705, 3.723, 11.373], [4.764, 8.955, 13.061], [5.738, 10.232, 6.24], [4.211, 6.478, 13.317], [2.202, 5.254, 12.223], [4.38, 1.027, 10.635], [6.43, 6.566, 7.468], [8.742, 10.467, 16.264], [1.25, 0.537, 7.353], [0.655, 1.933, 5.233], [3.642, 8.702, 6.678], [6.142, 5.999, 8.99], [3.723, 3.545, 14.483], [5.046, 6.678, 9.95], [10.068, 1.316, 9.004], [6.445, 10.175, 11.593], [0.728, 7.141, 7.869], [2.207, 1.757, 9.436], [9.621, 7.134, 5.322], [8.644, 1.46, 8.207], [10.139, 5.967, 7.626], [3.02, 0.403, 5.56], [3.806, 5.273, 12.307], [0.837, 2.527, 13.774], [7.132, 7.775, 12.893], [8.896, 1.12, 11.535], [0.199, 9.772, 11.07], [1.075, 6.412, 12.395], [0.461, 9.756, 5.127], [6.048, 8.687, 12.111], [0.999, 1.764, 8.39], [4.45, 5.496, 10.861], [2.16, 6.698, 7.217], [0.93, 7.64, 9.405], [6.528, 2.26, 11.589], [4.944, 6.432, 6.754], [1.363, 0.512, 5.736], [7.819, 2.325, 9.314], [9.934, 10.222, 13.621], [7.773, 0.113, 7.981], [3.313, 0.545, 9.552], [8.379, 9.39, 5.811], [3.253, 4.929, 15.25], [7.14, 9.61, 6.868], [4.124, 10.233, 6.617], [3.674, 7.267, 7.389], [4.787, 1.083, 13.237], [10.28, 2.947, 6.217], [1.344, 8.739, 10.532], [10.187, 0.375, 12.136], [2.079, 8.879, 16.24], [8.003, 2.339, 10.937], [6.2, 5.303, 14.952], [0.056, 8.493, 7.274], [9.87, 8.713, 5.821], [5.521, 1.013, 11.774], [0.813, 1.522, 12.506], [1.69, 7.792, 11.804], [4.293, 3.904, 13.003], [8.388, 5.458, 13.382], [10.403, 3.84, 13.469], [9.252, 5.818, 6.27], [8.962, 2.128, 6.755], [5.664, 7.86, 10.799], [9.418, 4.696, 12.422], [9.746, 4.379, 5.626], [3.961, 7.389, 8.984], [6.796, 8.162, 7.531], [7.65, 5.815, 6.676], [4.055, 0.388, 8.111], [0.745, 3.134, 7.533], [2.569, 9.676, 10.019], [5.052, 6.635, 22.228], [8.513, 4.204, 19.846], [5.205, 0.315, 18.21], [8.522, 5.559, 18.302], [5.051, 2.751, 23.701], [6.818, 8.209, 19.62], [3.302, 4.047, 23.331], [1.528, 0.245, 18.47], [1.552, 2.751, 23.703], [6.803, 9.298, 23.328], [10.302, 0.268, 21.942], [6.802, 2.797, 21.746], [7.932, 2.981, 15.444], [5.054, 8.003, 23.699], [5.052, 10.443, 23.753], [3.364, 1.247, 18.233], [3.3, 2.796, 21.746], [10.424, 6.73, 15.763], [3.302, 9.297, 23.328], [1.648, 9.465, 20.01], [6.8, 4.047, 23.331], [10.315, 2.961, 19.536], [5.106, 1.589, 20.035], [8.786, 5.414, 16.054], [3.302, 0.269, 21.939], [5.214, 10.286, 16.293], [8.55, 6.633, 22.229], [10.305, 8.047, 21.742], [10.337, 9.494, 18.203], [8.599, 1.647, 20.053], [10.302, 9.295, 23.33], [1.578, 1.764, 20.079], [3.303, 5.52, 21.942], [8.433, 7.836, 15.391], [0.77, 4.774, 16.207], [1.551, 6.633, 22.226], [0.029, 1.985, 15.116], [6.676, 4.212, 17.787], [6.84, 6.71, 18.232], [8.552, 8.002, 23.7], [8.551, 10.444, 23.758], [6.851, 2.921, 19.628], [4.9, 2.858, 15.378], [2.111, 6.999, 16.256], [10.303, 2.795, 21.749], [8.662, 0.227, 18.45], [10.311, 8.087, 19.636], [3.375, 2.833, 19.531], [8.487, 9.389, 19.942], [5.053, 1.384, 22.228], [3.303, 8.046, 21.744], [1.552, 5.193, 23.754], [5.051, 5.193, 23.755], [5.14, 5.555, 18.579], [1.552, 1.383, 22.23], [8.553, 2.752, 23.704], [5.869, 7.834, 15.275], [5.097, 4.067, 19.934], [8.548, 5.193, 23.757], [6.8, 5.519, 21.941], [1.42, 6.949, 20.175], [6.805, 8.048, 21.743], [1.551, 8.001, 23.698], [6.804, 0.271, 21.941], [1.553, 10.442, 23.756], [3.122, 8.052, 19.654], [10.301, 4.047, 23.333], [4.96, 9.274, 19.441], [5.086, 6.901, 20.121], [8.59, 6.857, 20.044], [8.554, 1.384, 22.232], [10.3, 5.519, 21.943], [3.112, 6.23, 18.661], [10.317, 0.002, 15.374], [4.912, 10.188, 14.402], [2.356, 2.704, 14.271], [1.622, 0.071, 16.272], [2.4, 5.109, 17.26], [7.146, 9.251, 15.89], [1.539, 4.005, 18.778], [6.885, 1.484, 18.161], [3.823, 3.924, 17.733], [7.396, 6.676, 14.319], [9.463, 3.668, 17.721], [4.561, 6.285, 16.8], [9.58, 3.678, 15.957], [4.137, 6.951, 15.151], [10.302, 5.777, 11.599], [0.589, 6.593, 13.912], [7.036, 9.407, 17.87], [10.377, 1.447, 18.203], [6.772, 10.145, 14.396], [3.318, 8.801, 15.134], [2.669, 8.961, 17.787], [0.506, 8.682, 15.662], [6.41, 3.796, 15.892], [10.124, 6.77, 17.933]]}, "run_times": ["melt and quench of 2 cells with the learned potential PET-MAD, 64 runs (169 atoms): 2,472 to 5,498 s each on 4 vCPUs (AMD EPYC, Intel Xeon).", "r²SCAN relaxation, 127 runs (169 atoms): 113 to 826 s each on 16 vCPUs (AMD EPYC, Intel Xeon).", "HSE06 single point, 4 runs (169 atoms): 507 to 950 s each on 16 vCPUs (AMD EPYC, Intel Xeon)."]}